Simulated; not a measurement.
{"formula": "CdBeTe2", "space_group": "Pmn2_1", "property": "electronic permittivity and Born charges", "method": {"name": "HSE06 perturbation theory, with the ions held, on the structure from r²SCAN+rVV10", "program": "dft", "known_error": "In our tests of HSE06 on 19 crystals without moments, the electronic permittivity was typically 2% from the measured one, and at worst 35% too low."}, "notes": ["The indices and the reflectance, at normal incidence, hold well below the gap and above the vibrations, and the polarisability is by Clausius and Mossotti's relation. A single permittivity is a mean over directions, and the single index and the reflectance follow from the mean electronic permittivity. The principal indices are listed lowest first, and the birefringence is their spread.", "Tensors have x along a and y in the plane of a and b, and a Born tensor is that of the atom at its site's listed position, with a row for each direction of the field. An element's sites are numbered in the structure's order.", "The structure's stability wasn't tested in HSE06.", "The values leave out spin–orbit coupling.", "The remaining notes are on the crystal's structure and ground state.", "The gap in r²SCAN+rVV10 is typically 20 to 30% too narrow, by our tests.", "With spin–orbit coupling a gap in r²SCAN+rVV10 is usually too narrow, so it needn't be nearer the real one than the gap without."], "caution": "Some of these results are doubtful; see the notes after them.", "structure": {"cell": {"a": 4.235, "b": 8.678, "c": 6.062}, "sites": [["Cd", "2a", 0, 0.1442, 0], ["Be", "2a", 0, 0.6098, -0.0005], ["Te", "2a", 0, 0.4031, 0.277], ["Te", "2a", 0, 0.8522, 0.2005]], "relaxed_in": "r²SCAN+rVV10", "starting_structure": "a calculated one from the Alexandria database"}, "values": {"electronic_permittivity": 7.1, "refractive_index": 2.66, "principal_refractive_indices": [2.622, 2.648, 2.72], "birefringence": 0.098, "reflectance_below_the_gap": 0.206, "electronic_polarisability_Å3_per_formula_unit": 17.8, "electronic_permittivity_tensor": [[6.88, 0, 0], [0, 7.4, 0], [0, 0, 7.01]], "born_charges_e": [{"site": "Cd", "mean": 2.12, "tensor": [[1.99, 0, 0], [0, 2.23, 0.06], [0, -0.12, 2.12]]}, {"site": "Be", "mean": 1.61, "tensor": [[1.68, 0, 0], [0, 1.61, 0.03], [0, 0.23, 1.54]]}, {"site": "Te1", "mean": -1.75, "tensor": [[-1.87, 0, 0], [0, -1.63, 0.06], [0, 0.06, -1.76]]}, {"site": "Te2", "mean": -1.97, "tensor": [[-1.8, 0, 0], [0, -2.22, -0.21], [0, -0.12, -1.9]]}]}, "ground_state": {"method": "r²SCAN+rVV10", "program": "dft", "energy_above_hull_meV_per_atom": 39, "magnetic_order": "none"}, "notes_on_the_results": {"notes": ["Those differ slightly, which adds to the error of any difference between the runs, and can by itself fail a check.", "The field's first k-mesh was too coarse, so HSE06's response is from a finer one.", "The remaining notes are on the crystal's structure and ground state.", "Another structure of this formula, one built by analogy in space group I-42d, lies 21 meV per atom below the crystal."]}, "run_times": {"this_property": ["HSE06 single point (8 atoms, 24 k-points): 17 s on 16 vCPUs (Intel Xeon).", "HSE06 DFPT permittivity and Born charges with their ground state (8 atoms, 24 k-points): 9.3 min on 16 vCPUs (Intel Xeon).", "r²SCAN DFPT permittivity and Born charges with their ground state (8 atoms, 24 k-points): 2.2 min on 4 vCPUs (Intel Xeon).", "r²SCAN DFPT permittivity and Born charges with their ground state (8 atoms, 105 k-points, 192-point k-mesh for the density and further k-points of its own for the field's response): 61 s on 16 vCPUs (Intel Xeon).", "HSE06 DFPT permittivity and Born charges with their ground state (8 atoms, 108 k-points, further k-points of its own for the field's response): 5.0 min on 32 vCPUs (Intel Xeon).", "Together these used 5.6 vCPU-hours."]}}